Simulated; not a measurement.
{"title": "Zn in place of In, by its depth in InP(111)A-2×2", "sort": "surface segregation", "process": "epitaxy on InP from the vapour, or its doping, pretreatment or contamination", "equation": "Zn (deep) + In (shallow) → Zn (shallow) + In (deep)", "surface": "InP(111)A-2×2: one In vacancy in each 2×2 unit. It is clean.", "series": [{"series": "surface segregation, as the face changes (dopant: Zn; its sublattice: cation sites; crystal: InP; cover: none)", "what_changes": "the face", "here": "(111)A-2×2"}, {"series": "surface segregation, as the crystal changes (dopant: Zn; its sublattice: cation sites; face: (111)A-2×2; cover: none)", "what_changes": "the crystal", "here": "InP"}, {"series": "surface segregation, as the dopant changes (its sublattice: cation sites; crystal: InP; face: (111)A-2×2; cover: none)", "what_changes": "the dopant", "here": "Zn"}], "method": {"slab": "The slab has 10 atomic layers, and was built at the bulk's r²SCAN+rVV10 lattice constants. Its lowest two layers are held, as is the underside's ending of H on three dangling bonds in four. The top's reconstruction and cover were chosen, and weren't tested against others. The dopant was relaxed from the lattice's sites. No other form, such as an interstitial, was searched for. For this record DFT relaxed all but the 33 held atoms of the slab's 126 (In₅₆ZnP₆₀H₉), in a periodic cell of 14.42 by 14.42 Å at 60° (1.80 nm²) that is 27.5 Å high.", "dft": "Plane-wave PAW DFT in our DFT code, with a cutoff of 510 eV (around which the plane waves fade out), a 2×2 mesh of k-points shifted from Γ by 0.5 and 0.5 of a step, Gaussian smearing of 0.02 eV and a dipole correction. Structures were converged on r²SCAN+rVV10's own forces, to 0.03 eV/Å unless a doubt says otherwise, by our optimiser, in which a learned potential only chooses the next point. Each energy is then a single point with a search for lower electronic states, magnetic ones included. The values in HSE06-D3(BJ), rev-vdW-DF2 and RPBE are such single points on r²SCAN+rVV10's structures, and not those methods' own minima or saddles. RPBE has no dispersion term, so can put a state that dispersion binds, as it does a large adsorbed molecule, far too high.", "search": "Each slab was relaxed by DFT from the built lattice, with no search for rebuilt forms, so a lower form may exist.", "warnings": "The optimiser's points go through the program's interface for dynamics, which can warn of a trajectory's energy whenever the search jumps to an unrelated structure. A real change of electronic state at a given structure shows against its single point, and is then listed as a doubt."}, "known_errors": ["This sort of step missed our check against measurements. Against 6 measured segregation enthalpies on Si(001) and Ge(001), r²SCAN+rVV10 was off by 0.29 eV on average (53% of their mean size), and too low in 4. On the same structures the error was 0.30 eV (53%) in HSE06-D3(BJ), 0.26 eV (47%) in rev-vdW-DF2, 0.28 eV (51%) in RPBE. Of 9 differences over 0.3 eV between those cases, r²SCAN+rVV10 had the right sign in 8, and was off by 0.39 eV (72%) on average. The references are all one laboratory's, from growth that may not have reached equilibrium, and no compound was checked.", "On our structures, mostly of non-metals, VASP's single points repeated 133 of r²SCAN+rVV10's barriers to 0.008 eV on average (1% of their mean size), and 159 reaction energies to 0.012 eV (1%). A finer k-mesh moved such values by under 0.01 eV on average (under 1%), and by 0.17 eV at most.", "Segregation energies can depend more on the k-mesh than that average, where the dopant gives a carrier. A dopant can also give its carrier to the surface's own states, and its energy then needn't have levelled off by the deep reference's layer.", "Energies are electronic ones, extrapolated to no smearing, with no zero-point, thermal or entropy terms and no spin–orbit coupling. They hold for this slab and coverage, and the slab's size wasn't varied for this case."], "doubts": ["Some of these results are doubtful; see the notes after them."], "values": [{"quantity": "segregation energy to the top atomic layer"}, {"quantity": "segregation energy to the third atomic layer", "definition": "As for the value before, at this site.", "eV": {"r²SCAN+rVV10": -0.04, "HSE06-D3(BJ)": -0.03, "rev-vdW-DF2": -0.02, "RPBE": -0.04}, "agreement": "The slab's 3 methods with dispersion agree on the sign, and span 0.02 eV. RPBE, without dispersion, has the same sign as r²SCAN+rVV10."}], "notes": ["HSE06-D3(BJ)'s values are less sure, since the program warned of the state “Zn in the third atomic layer” and the state “Zn in the fifth atomic layer” (excitonic instability, small band overlap)."], "states": {"about": "All of these are r²SCAN+rVV10's, unless a key names another method. An atom's number is its place in the cell, and a bonded neighbour is any atom within about 1.3 times the sum of the covalent radii, which at a saddle can be a mere contact. Atoms' moments are Hirshfeld's. A slab's gap and edges are those of the whole thin slab at its k-points, surface states and underside included, so they aren't the material's own. Those points omit Γ, so they can overstate even the slab's gap, and serve only to compare states. The dipole is the whole cell's, and is positive where its positive end is on top.", "each": [{"state": "Zn in the top atomic layer", "formula": "In₅₆ZnP₆₀H₉", "forms_relaxed_by_dft": 1, "bonded_neighbours_Å": {"Zn4": "P17 2.32, P13 2.32, P14 2.35"}, "bader_charges_e": {"Zn4": 0.6}, "moments_muB": {"cell": 1.0, "P13": 0.31, "P17": 0.3}, "gap_eV": {"r²SCAN+rVV10": 0.14, "HSE06-D3(BJ)": 0.47}, "band_edges_from_the_vacuum_eV": {"r²SCAN+rVV10": {"highest_filled": -4.53, "lowest_empty": -4.39}, "HSE06-D3(BJ)": {"highest_filled": -4.69, "lowest_empty": -4.23}}, "dipole_e_Å": 0.12, "positions_Å": "Zn4 9.60 4.16 21.19; P13 10.66 2.10 21.09; P14 7.25 4.16 21.07; P17 10.66 6.23 21.09"}, {"state": "Zn in the third atomic layer", "formula": "In₅₆ZnP₆₀H₉", "forms_relaxed_by_dft": 2, "bonded_neighbours_Å": {"Zn26": "P40 2.39, P38 2.39, P37 2.39, P14 2.44"}, "bader_charges_e": {"Zn26": 0.66}, "moments_muB": {"cell": 0.62}, "gap_eV": {"r²SCAN+rVV10": 0.0, "HSE06-D3(BJ)": 0.0}, "dipole_e_Å": -0.09, "positions_Å": "P14 7.21 4.16 20.90; Zn26 7.21 4.16 18.45; P37 8.34 2.21 17.65; P38 4.96 4.16 17.65; P40 8.34 6.11 17.65"}, {"state": "Zn in the fifth atomic layer", "formula": "In₅₆ZnP₆₀H₉", "forms_relaxed_by_dft": 1, "bonded_neighbours_Å": {"Zn49": "P37 2.39, P59 2.39, P60 2.39, P63 2.39"}, "bader_charges_e": {"Zn49": 0.69}, "moments_muB": {"cell": 0.97, "P111": 0.14, "P106": 0.14, "P114": 0.12}, "gap_eV": {"r²SCAN+rVV10": 0.0, "HSE06-D3(BJ)": 0.0}, "dipole_e_Å": -0.08, "positions_Å": "P37 8.41 2.07 17.43; Zn49 8.40 2.09 15.04; P59 9.54 0.12 14.30; P60 6.15 2.07 14.23; P63 9.55 4.03 14.23"}]}, "notes_on_the_results": {"doubts": ["In at least one state a carrier lies partly on the slab's held underside, so the energies may differ from a thick crystal's."]}, "run_times": ["r²SCAN+rVV10 relaxation in our DFT code, with the learned potential PET-MAD choosing the steps, 4 runs (126 atoms): 961 to 2,842 s each on 32 vCPUs (AMD EPYC, Intel Xeon).", "r²SCAN+rVV10 single point in our DFT code, with a search for lower electronic states, 4 runs (126 atoms): 229 to 634 s each on 32 vCPUs (AMD EPYC, Intel Xeon).", "rev-vdW-DF2 single point in our DFT code, with a search for lower electronic states, 3 runs (126 atoms): 218 to 948 s each on 32 vCPUs (AMD EPYC, Intel Xeon).", "RPBE single point in our DFT code, with a search for lower electronic states, 3 runs (126 atoms): 168 to 352 s each on 32 vCPUs (AMD EPYC, Intel Xeon).", "HSE06-D3(BJ) single point in our DFT code, with a search for lower electronic states, 3 runs (126 atoms): 37 to 180 s each on one H100."]}